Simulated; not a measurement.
{"series": "Core levels after adsorption of compounds of W on bare monoclinic HfO₂(-111)", "what_changes": "the ligands", "about": "These values are gathered from the members' own records, and the series may have further members that aren't given here. A pair of members is compared in the methods that have both. The methods disagree on it if two put it in opposite orders, each by more than any stated margin, and it's otherwise too close to tell if one is within that margin. Signs are counted likewise. A percentage is null where the mean size is within the margin. Agreement between methods doesn't show that they're right.", "quantities": [{"quantity": "W 4f7/2 binding energy from the clean face's vacuum level, in eV", "methods_and_checks": ["Plane-wave PAW DFT in VASP 6.6.1, as the difference of total energies with and without a core hole, corrected on a surface for the hole's periodic images. Each functional takes the same structure, which r²SCAN+rVV10 in our DFT code relaxed, mostly from a learned potential's proposal. Each element's binding energies are tied to one measured line, so the functionals' agreement on their size shows little, and it's their changes between members that test them. The runs have a frozen core, and on our test molecules r²SCAN's 2p shifts of Al, Si, P and S were on average 6 to 7% larger than all-electron PySCF's, by up to 0.6 eV, and some metals' were off by as large a share or more. A small shift whose initial- and final-state parts nearly cancel can be off by a larger one. A member with unlike atoms of an element gives the sort that its note names. Unless the quantity names an element, that atom can be of another element from one member to the next, as the one that binds comes first. Outside metals each face has its own zero, its vacuum level, so a change of binding energy between faces includes that of their potentials, and spectra wouldn't show it as it stands. Members can differ in their site and coverage, and their own records have the known errors."], "members": [{"member": "WF6", "note": "4f7/2 of W in WF6, bonded to 6 F, and to O of the surface; its own record has a doubt; its sort is unchecked against measurements. Its energy was slow to settle, probably as electrons drifted into a level that the hole pulls down, so every functional's value may include some or all of that transfer.", "r²SCAN": 42.56, "HSE06": 43.12, "PBEsol": 41.98}, {"member": "W(CO)6", "note": "4f7/2 of W in W(CO)6, bonded to 6 C; its sort is unchecked against measurements", "r²SCAN": 36.6, "HSE06": 36.39, "PBEsol": 36.5}], "agreement": {"margin": 0.1, "all methods": {"on_each_member's_sign": {"agree": 2, "disagree": 0}, "on_each_pair's_order": {"agree": 1, "disagree": 0}}, "HSE06 against r²SCAN": {"on_each_member's_sign": {"agree": 2, "disagree": 0}, "on_each_pair's_order": {"agree": 1, "disagree": 0}, "mean_difference": 0.175, "mean_absolute_difference_as_percent_of_the_mean_size": 1.0, "mean_absolute_difference_in_changes_between_members_as_percent_of_their_mean_size": 12.9}, "PBEsol against r²SCAN": {"on_each_member's_sign": {"agree": 2, "disagree": 0}, "on_each_pair's_order": {"agree": 1, "disagree": 0}, "mean_difference": -0.34, "mean_absolute_difference_as_percent_of_the_mean_size": 0.9, "mean_absolute_difference_in_changes_between_members_as_percent_of_their_mean_size": 8.1}}}, {"quantity": "shift from the substrate's own line, of a surface atom that the species has changed, in eV", "methods_and_checks": ["Plane-wave PAW DFT in VASP 6.6.1, as the difference of total energies with and without a core hole, corrected on a surface for the hole's periodic images. Each functional takes the same structure, which r²SCAN+rVV10 in our DFT code relaxed, mostly from a learned potential's proposal. Each element's binding energies are tied to one measured line, so the functionals' agreement on their size shows little, and it's their changes between members that test them. The runs have a frozen core, and on our test molecules r²SCAN's 2p shifts of Al, Si, P and S were on average 6 to 7% larger than all-electron PySCF's, by up to 0.6 eV, and some metals' were off by as large a share or more. A small shift whose initial- and final-state parts nearly cancel can be off by a larger one. A member with unlike atoms of an element gives the sort that its note names. Unless the quantity names an element, that atom can be of another element from one member to the next, as the one that binds comes first. Outside metals each face has its own zero, its vacuum level, so a change of binding energy between faces includes that of their potentials, and spectra wouldn't show it as it stands. Members can differ in their site and coverage, and their own records have the known errors."], "members": [{"member": "WF6", "note": "4f7/2 of surface Hf bonded to 6 O, and to F of the species; its sort is unchecked against measurements", "r²SCAN": 0.16, "HSE06": 0.18, "PBEsol": 0.14}, {"member": "W(CO)6", "note": "4f7/2 of surface Hf bonded to 6 O, and to O of the species; its sort is unchecked against measurements", "r²SCAN": 0.18, "HSE06": 0.21, "PBEsol": 0.16}], "agreement": {"margin": 0.1, "all methods": {"on_each_member's_sign": {"agree": 2, "disagree": 0}, "on_each_pair's_order": {"agree": 0, "disagree": 0, "too_close_to_tell": 1}}, "HSE06 against r²SCAN": {"on_each_member's_sign": {"agree": 2, "disagree": 0}, "on_each_pair's_order": {"agree": 0, "disagree": 0, "too_close_to_tell": 1}, "mean_difference": 0.025, "mean_absolute_difference_as_percent_of_the_mean_size": 14.7, "mean_absolute_difference_in_changes_between_members_as_percent_of_their_mean_size": null}, "PBEsol against r²SCAN": {"on_each_member's_sign": {"agree": 2, "disagree": 0}, "on_each_pair's_order": {"agree": 0, "disagree": 0, "too_close_to_tell": 1}, "mean_difference": -0.02, "mean_absolute_difference_as_percent_of_the_mean_size": 11.8, "mean_absolute_difference_in_changes_between_members_as_percent_of_their_mean_size": null}}}]}